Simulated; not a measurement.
{"formula": "SbPO4", "space_group": "P2_1/m", "property": "point defect", "of": {"defect": "interstitial O"}, "method": {"name": "HSE06 supercell at one k-point, with the atoms held where r²SCAN+rVV10 left them after a search in PBEsol, and corrected for its size", "program": "VASP 6.6.1, with our DFT code for the band gap and the permittivities, and pydefect 0.10.1 for the correction", "known_error": "This sort of defect wasn't checked systematically, but donors' levels deeper than 0.1 eV were 0.3 eV from measured ones on average, and anion vacancies' 0.5 eV."}, "notes": ["Charges from +2 to −2 were calculated, in a supercell of 48 atoms whose images lie 9.5 Å apart. There, at one mean-value k-point, away from Γ, VASP relaxed 16 defect structures with PBEsol, and then, with r²SCAN+rVV10, the best at each charge that the defect held. A relaxation stops, often at its first step in the second functional, once it is predicted to gain under 4 meV more in the first or 8 meV in the second, and that gain is counted. One that runs out of steps may have up to 50 meV left. The size correction (after Kumagai and Oba) uses a static permittivity of 6 to 33 by axis.", "Only its likeliest places were calculated, so a lower one may have been missed. Only the nearest neighbours are listed, so longer bonds may be left out.", "The remaining notes are on the crystal's structure and ground state.", "The gap in r²SCAN+rVV10 is typically 20 to 30% too narrow, by our tests."], "caution": "Some of these results are doubtful; see the notes after them.", "values": {"host_band_gap_eV": 5.46, "stable_charges": null, "transition_levels": [{"charges": "+2/0", "above_valence_band_eV": 0.79, "below_conduction_band_eV": 4.67}, {"charges": "0/-2", "above_valence_band_eV": null, "below_conduction_band_eV": null}]}, "structure": {"cell": {"a": 4.728, "b": 6.761, "c": 5.069, "beta": 94.91}, "sites": [["Sb", "2e", 0.2044, 0.25, 0.1733], ["P", "2e", 0.7227, 0.25, 0.6083], ["O", "2e", 0.3948, 0.25, 0.5523], ["O", "2e", 0.8277, 0.25, 0.3251], ["O", "4f", 0.1758, 0.5698, 0.2301]], "relaxed_in": "r²SCAN+rVV10", "starting_structure": "a calculated one from the Materials Project"}, "ground_state": {"method": "r²SCAN+rVV10", "program": "our DFT code", "energy_above_hull_meV_per_atom": 0, "magnetic_order": "none"}, "notes_on_the_results": {"notes": ["VASP then ran HSE06 on six of the defect's structures and on the perfect cell, with the atoms held. Those are the states that were stable in r²SCAN or might become so, and the hybrid hasn't tested any other charge. The valence-band top is the perfect cell's highest level, moved by r²SCAN's step from its k-point to the true top, and the gap of 5.5 eV is HSE06's by our DFT code. These values leave out spin–orbit coupling, which narrows the ground state's gap by 0.03 eV.", "The study in r²SCAN has these doubts. At a charge of −2 the search missed a lower structure, that of the next charge, so its energy and levels aren't settled. That charge may be the lowest in mid-gap, so the energy there isn't settled. The hybrid ran only on its structures, so a level beside a charge of −2 isn't settled here either.", "As the Fermi level rises through the gap, the defect's charge seems to go from +2 to 0, then −2. (+2/0) lies 0.79 eV above the valence-band top and 4.67 eV below the conduction-band bottom. It takes more than one electron at once (negative U), and there the charge +1 lies 0.29 eV higher. (0/−2) isn't settled, and came out 2.47 eV above the valence-band top and 2.99 eV below the conduction-band bottom. It takes more than one electron at once (negative U), and there the charge −1 lies 0.13 eV higher.", "Counting from the valence-band top, the study from r²SCAN+rVV10's energies, in the same gap, has (+2/0) at 0.69 eV; (0/−1) at 2.36 eV; (−1/−2) at 2.46 eV. Not all of that study's levels are settled.", "At a charge of −2, it has 1 P at 1.71 Å and 1 Sb at 2.15 Å, and one O atom has moved 0.7 Å away from it. At a charge of 0, it has 1 Sb at 1.78 Å. At a charge of +2, it has 1 O at 1.47 Å, and 2 O atoms have moved 0.6 to 0.7 Å off their sites.", "At a charge of +2, HSE06 leaves a force of 1.1 eV/Å, net of any in the perfect cell, on an atom, so that state might gain up to some tenths of an eV by relaxing.", "At a charge of +2 at least one starting structure didn't settle, or rearranged the whole cell, and is left out.", "HSE06 often makes so wide a gap too narrow, by a few tenths of an eV or, in the widest, by over 2 eV, so levels may lie further from one edge or both than is given, and one just inside the true gap may be missed."]}, "run_times": {"this_property": ["Our DFT code, r²SCAN single point, 2 runs (12 atoms): 7 s (60 k-points) and 16 s (240 k-points) on 4 vCPUs (AMD EPYC).", "Our DFT code, r²SCAN single point with band energies (12 atoms, 60 k-points, bands at 128 k-points): 8 s on 16 vCPUs (AMD EPYC).", "Our DFT code, r²SCAN single point with band energies, 2 runs (12 atoms): 8 s (108 k-points, bands at 4 k-points) and 10 s (60 k-points, bands at 29 k-points) on 4 vCPUs (AMD EPYC).", "Our DFT code, HSE06 single point with band energies (12 atoms, 45 k-points, bands at 6 k-points): 54 s on 16 vCPUs (AMD EPYC).", "Our DFT code, r²SCAN DFPT Γ-point phonons, permittivity and Born charges with their ground state (12 atoms, 60 k-points, further k-points of its own for the field's response): 22 s on 16 vCPUs (AMD EPYC).", "pydefect, finite-size charge corrections, 29 runs: 1 to 5 s each on 4 vCPUs, summing to 72 s.", "Its runs, timed or not, include those on the perfect crystal, and the semilocal search for the defect's structures."]}}